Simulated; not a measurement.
{"formula": "Mn4FeGe", "space_group": "Cmmm", "property": "magnetic moments under pressure", "method": {"name": "r²SCAN, from cells of slightly less and more volume with the shape and atoms relaxed, at 0 K", "program": "dft", "known_error": "In our tests of r²SCAN on three strongly magnetic metals, the net moment's fall with pressure was within 12% of the measured one in two of them, but three times too small in YFe₂, and in 29 crystals whose d ln m/d ln V was 1 or more, another meta-GGA found no magnetic order in half, and typically differed by a factor of two in the rest."}, "notes": ["r²SCAN can give V, Cr or Mn moments that are too large, or that the real metal lacks, and may then make it far too soft. In one test, on ten metals in which a third or more of the atoms were of those elements and had at least 1 μB, three bulk moduli were 24 to 43% below the measured ones, and the rest within 18%.", "The remaining notes are on the crystal's structure and ground state.", "r²SCAN puts the magnetic metals Cr, Fe and Co too low in energy beside many of their compounds, so one that has been made can seem unstable, most of all where that element is among its competing phases.", "r²SCAN can give a metal moments that are too large, or that the real one lacks, and can choose the wrong order.", "r²SCAN's large moments on Mn made several metals' volumes over 5% too large in our tests."], "values": {"log_moment_slope_with_log_volume": 0.77, "hydrostatic_bulk_modulus_GPa": 105}, "structure": {"cell": {"a": 4.278, "b": 8.741, "c": 4.281}, "sites": [["Mn", "4i", 0, 0.3336, 0], ["Mn", "4j", 0, 0.1668, 0.5], ["Fe", "2a", 0, 0, 0], ["Ge", "2c", 0.5, 0, 0.5]], "relaxed_in": "r²SCAN", "starting_structure": "a calculated one from the Alexandria database"}, "ground_state": {"method": "r²SCAN", "program": "dft", "energy_above_hull_meV_per_atom": 26, "magnetic_order": "antiferromagnetic"}, "notes_on_the_results": {"notes": ["With 2% less and more volume (steps of 0.02 in ln V), and the shape and atoms relaxed, in the same magnetic order, the pressure changes by +2.21 and −2.00 GPa, which is a bulk modulus of 105 GPa. Each 1% of volume changes a by 0.27%, b by 0.46% and c by 0.26%.", "The integral of the spin density's size, which is 2.82 μB per atom, changes by −1.57% when squeezed and by +1.52% when stretched, so d ln m/d ln V is 0.77."]}, "run_times": {"this_property": ["r²SCAN relaxation in a fixed cell, 8 runs (12 atoms, 512 k-points, spin-polarised): from 21 s (1 step) to 32 s (3 steps) on 16 vCPUs (AMD EPYC), summing to 3.7 min."]}}